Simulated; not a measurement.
{"formula": "Ba2SnSbP", "space_group": "P2_1/m", "property": "effective masses", "method": {"name": "r²SCAN+rVV10 without spin–orbit coupling or phonons, as the bare bands' conductivity masses, averaged over each edge's carriers at 300 K", "program": "The DFT code and BoltzTraP2 26.3.1", "known_error": "Our tests don't cover masses that fail their checks, or that are from a gap under 0.1 eV."}, "caution": "Some of these results are doubtful; see the notes after them.", "structure": {"cell": {"a": 7.829, "b": 4.581, "c": 10.985, "beta": 108.64}, "sites": [["Ba", "2e", 0.2207, 0.25, 0.388], ["Ba", "2e", 0.2229, 0.25, 0.9827], ["Sn", "2e", 0.4982, 0.25, 0.7966], ["Sb", "2e", 0.6952, 0.25, 0.3485], ["P", "2e", 0.8293, 0.25, 0.8177]], "relaxed_in": "r²SCAN+rVV10", "starting_structure": "a calculated one from the Alexandria database"}, "values": {"electron_mass_mₑ": null, "hole_mass_mₑ": null}, "ground_state": {"method": "r²SCAN+rVV10", "program": "dft", "energy_above_hull_meV_per_atom": 45, "magnetic_order": "none"}, "notes_on_the_results": {"notes": ["Carrier masses, by BoltzTraP2 on the DFT code's bands in r²SCAN+rVV10 without spin–orbit coupling, whose gap is 0.08 eV. They are averaged over the carriers in all of a band edge's valleys at 300 K, with one relaxation time. Below, k is in the reciprocal axes of the conventional cell. The figures in these notes are only a guide, and aren't given as values.", "Electrons, whose edge lies at the zone-boundary point k = (0.5, 0, −0.5): 0.12 mₑ along b, 0.37 at 17° from [101] and 0.72 at 3° from [10−1], with a harmonic mean of 0.24. Their density-of-states mass, with all bands and valleys, is 0.30 mₑ. At the edge's own wavevector, the next band lies 0.71 eV higher. Among the states within 0.1 eV of the edge, that vertical distance falls to about 0.48 eV.", "Holes, whose edge lies at a point near k = (0, 0.07, 0.05): 0.55 mₑ along b, 0.59 at 4° from a and 6.91 at 4° from the normal to the ab plane, with a harmonic mean of 0.82. Their density-of-states mass, with all bands and valleys, is 1.68 mₑ. At the edge's own wavevector, the next band lies 0.76 eV lower. Among the states within 0.1 eV of the edge, that vertical distance falls to about 0.38 eV.", "With a gap under 0.1 eV the masses are unsure, since a slight error in the levels could close it, or change a light mass greatly.", "The remaining notes are on the crystal's structure and ground state.", "In r²SCAN+rVV10, a gap as narrow as this crystal's is often half the real one, or less."]}, "run_times": {"this_property": ["r²SCAN+rVV10 single point with band energies, 6 runs (10 atoms, 60 k-points): from 15 s (bands at 46 k-points) to 27 s (bands at 320 k-points) on 16 vCPUs (AMD EPYC), summing to 2.2 min.", "r²SCAN+rVV10 single point with band energies (10 atoms, 60 k-points, bands at 1 k-point): 15 s on 4 vCPUs (AMD EPYC).", "BoltzTraP2, band interpolation and Boltzmann transport (10 atoms, 4 bands, 695 irreducible k-points): 17 s on 4 vCPUs (AMD EPYC).", "Together these used 37 vCPU-minutes."]}}